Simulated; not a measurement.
{"molecule": "Ir(N2)", "what": "The cross section and rate for the ionisation of (dinitrogen)iridium by electrons, with its polarisability, in the gas", "formula": "IrN2", "ligands": {"N2": "dinitrogen"}, "about": "Each species is calculated as one molecule in vacuum, in its lowest form found. Molecules are chosen to fill series, and some have never been made.", "series": ["The ions of M(N2), in the gas", "The ions of IrL (L neutral), in the gas"], "method": {"structure": "The lowest form found of the neutral, a doublet, from starts that the learned potential OrbMol-v2 proposed. It was relaxed in ωB97X-D3(BJ), in PySCF.", "cross_section": "The binary-encounter-Bethe (BEB) model of Kim and Rudd (Phys. Rev. A 50, 3954), a formula with no fitted constant, on the binding and kinetic energies of Hartree–Fock orbitals from PySCF 2.15.1. Those are in def2-TZVP. The level with the largest share (79%) of the orbital that ωB97X-D3(BJ)'s ion lacks is moved to ωB97M-V's vertical ionisation energy, as is any that lies above that, and the others keep Hartree–Fock's energies, which are often too deep. The rates depend strongly on those levels, so they're rougher than the peak. It's the total over all the ions that a collision gives, but leaves out excitation followed by autoionisation. Orbitals of like energies are listed together. Atoms beyond Ne have that basis uncontracted, and SBKJC core potentials, after Huo and Kim (Chem. Phys. Lett. 319, 576). Ionisation from those cores is left out.", "on_G₀W₀'s_levels": "The same sum, on ωB97X-D3(BJ)'s orbitals in that basis, with their binding energies from PySCF's G₀W₀ (density-fitted, by analytic continuation), and with no level moved. Each estimates a band of the photoelectron spectrum, without spin–orbit coupling, though beyond about 20 eV a real band often breaks up into satellites. Levels that DFT puts deeper than 40 eV only keep DFT's energies, and are marked so. A level's make-up is Löwdin's, in the free atoms' orbitals. Each spin has levels of its own, which only roughly stand for the ion's multiplets.", "dipole_and_polarisability": "ωB97M-V without its VV10 term, in PySCF, with all electrons in x2c-TZVPPall and diffuse functions. The polarisability is the electronic part alone, from the dipole in small static fields."}, "checks_against_measurements": ["On 1 measured peak cross section of a transition metal's compound, BEB on Hartree–Fock's levels is off by 0.30 Å² (2.0%), but that is too few to judge. BEB on G₀W₀'s levels is off by 9.7%.", "The rates, and the cross sections away from the peak, aren't checked.", "On 23 measured first photoelectron bands of transition metals' compounds (mostly closed shells), G₀W₀ is off by a mean of 0.25 eV (2.6%) and at most 0.7 eV, which passes the limit of 5% that was set beforehand. Their deeper levels aren't checked.", "On 16 measured polarisabilities (of hydrides, halides, three metallocenes and OsO4), ωB97M-V is off by a mean of 0.31 Å³ (3.6%), which passes the limit of 6% that was set beforehand, as do its trends. It had no case like this one, so this counts as unchecked."], "vertical_ionisation_energy_eV": {"ωB97M-V": 8.14, "PBE0-D3(BJ)": 8.27, "r²SCAN-D4": 8.45, "B2GP-PLYP-D3(BJ)": 8.4, "CCSD(T)": 8.35}, "Hartree–Fock_orbitals_[binding_eV,kinetic_eV,electrons]": [[6.8, 16.1, 1, "moved to the ionisation energy"], [10.0, 45.7, 1], [10.1, 55.9, 3], [11.0, 58.5, 3], [12.0, 59.8, 1], [18.1, 44.1, 4], [18.7, 57.4, 2], [24.1, 62.1, 2], [40.7, 69.0, 2], [64.2, 60.2, 3], [67.4, 59.7, 3], [113.1, 45.6, 2], [427.7, 602.1, 4]], "BEB_cross_section_Å²": {"10 eV": 0.3, "12 eV": 1.07, "15 eV": 2.38, "20 eV": 4.14, "30 eV": 6.65, "50 eV": 8.61, "70 eV": 9.02, "100 eV": 8.83, "200 eV": 7.18, "500 eV": 4.34, "1000 eV": 2.66}, "its_peak": {"eV": 75, "Å²": 9.03}, "BEB_rate_coefficient_for_Maxwellian_electrons_m³_per_s": {"kT = 2 eV": {"value": 5.2e-16, "with_the_methods'_highest_and_lowest_ionisation_energies": [4.6e-16, 5.2e-16]}, "kT = 3 eV": {"value": 3.3e-15, "with_the_methods'_highest_and_lowest_ionisation_energies": [3e-15, 3.3e-15]}, "kT = 5 eV": {"value": 1.7e-14, "with_the_methods'_highest_and_lowest_ionisation_energies": [1.6e-14, 1.7e-14]}, "kT = 10 eV": {"value": 7.2e-14, "with_the_methods'_highest_and_lowest_ionisation_energies": [7.1e-14, 7.2e-14]}}, "on_G₀W₀'s_levels": {"G₀W₀_levels_[binding_eV,kinetic_eV,electrons,make-up]": [[7.8, 33.9, 1, "51% Ir 6s, 47% Ir 5d"], [8.4, 56.2, 1, "100% Ir 5d"], [8.6, 37.3, 1, "52% Ir 5d, 46% Ir 6s"], [8.8, 55.9, 3, "90% Ir 5d"], [9.3, 56.8, 3, "91% Ir 5d"], [15.7, 57.8, 2, "57% N 2p, 34% N 2s"], [16.4, 45.9, 4, "92% N 2p"], [20.7, 62.2, 2, "43% N 2p, 40% N 2s"], [34.3, 70.2, 2, "68% N 2s, 28% N 2p"], [58.2, 60.5, 3, "99% Ir 5p", "DFT's"], [59.1, 60.4, 3, "99% Ir 5p", "DFT's"], [101.8, 46.7, 2, "99% Ir 5s", "DFT's"], [395.3, 601.3, 4, "100% N 1s", "DFT's"]], "BEB_cross_section_Å²": {"8 eV": 0.0203, "10 eV": 0.806, "12 eV": 2.04, "15 eV": 3.61, "20 eV": 5.86, "30 eV": 8.78, "50 eV": 10.9, "70 eV": 11.3, "100 eV": 10.9, "200 eV": 8.74, "500 eV": 5.2, "1000 eV": 3.17}, "its_peak": {"eV": 70, "Å²": 11.3}, "BEB_rate_coefficient_for_Maxwellian_electrons_m³_per_s": {"kT = 2 eV": 9.4e-16, "kT = 3 eV": 5.3e-15, "kT = 5 eV": 2.5e-14, "kT = 10 eV": 9.9e-14}, "agreement": "Its first level, at 7.82 eV, is 4% below ωB97M-V's vertical ionisation energy without its spin–orbit shift. Its peak is 25% above that on Hartree–Fock's levels, and its rate at kT = 3 eV is 64% above theirs."}, "in_ωB97M-V": {"dipole_moment_D": 1.78, "mean_polarisability_Å³": 8.96}, "atoms_in_ωB97X-D3(BJ)_Å": "Ir 0.000 0.000 0.000; N 0.535 -1.183 1.296; N 0.859 -1.896 2.077", "run_times": ["ωB97X-D3(BJ) relaxations of a neutral species, with its vibrations, and its single points in four functionals and with spin–orbit coupling, and its ions at that structure, its Hartree–Fock orbitals and its dipole in small fields, in PySCF (3 atoms): 657 s on 4 vCPUs (AMD EPYC).", "ωB97X-D3(BJ) single points of a neutral and its cation, with the neutral's Hartree–Fock orbitals and G0W0 levels, in PySCF (3 atoms): 19 s on 4 vCPUs (AMD EPYC)."]}